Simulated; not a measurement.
{"formula": "RbEuTiO4", "space_group": "P4/nmm", "property": "magnetic ground state among collinear orders", "method": {"name": "r²SCAN", "program": "dft", "known_error": "On compounds whose moments are Eu's in our tests, it told rightly whether a magnet has a net moment or is an antiferromagnet in 40 of 65, gave a net moment to 25 of the 51 antiferromagnets, and gave moments to all 6 that have no magnetic order. Its competing phases and elements may have used any of our builds. Put on one zero, their energies agreed within 0.13 meV per atom in nine of ten, but about one magnetic run in fifty ended in another state."}, "notes": ["The moments are spins alone, and a site's is that within a sphere whose radius is about 0.4 of its atom's shortest bond.", "A label such as O1 counts that element's sites, in the structure's order.", "r²SCAN puts Eu's filled 4f levels too high, which narrows the gap of a compound of divalent Eu or closes it, and its volume can be 5% too small. It also binds trivalent Eu too weakly, by about 0.6 eV for each Eu atom beyond its usual error, in our test against measurement.", "Beside the open 4f shell of trivalent Ce, Eu or Yb, the gap in r²SCAN usually opens at the 4f levels, and was 4 to 8 times too narrow in our tests on five oxides."], "caution": "Some of these results are doubtful; see the notes after them.", "structure": {"origin_choice": 2, "cell": {"a": 3.856, "c": 13.488}, "sites": [["Rb", "2c", 0.25, 0.25, 0.0958], ["Eu", "2c", 0.25, 0.25, 0.4], ["Ti", "2c", 0.25, 0.25, 0.7399], ["O", "2c", 0.25, 0.25, 0.5635], ["O", "2c", 0.25, 0.25, 0.8693], ["O", "4f", 0.75, 0.25, 0.2887]], "relaxed_in": "r²SCAN", "starting_structure": "a guess, made by putting other elements into a structure that a learned potential had relaxed, and scaling its cell"}, "values": {"magnetic_order": "ferromagnetic", "kind_of_order_is_decided_in_this_method": false, "net_moment_μB_per_formula_unit": 6.0, "magnetisation_T": 0.7, "site_moments_μB": {"Eu": 5.95, "O1": -0.14}, "list_of_orders": [{"order": "spins opposed in none of the Eu–Eu pairs at 3.84 Å, none at 5.45 Å and all at 11.13 Å", "energy_meV_per_magnetic_atom": -1.0}, {"order": "parallel spins", "energy_meV_per_magnetic_atom": 0}, {"order": "spins opposed in 1/4 of the Eu–Eu pairs at 3.84 Å, half at 5.45 Å and 3/4 at 11.13 Å", "energy_meV_per_magnetic_atom": 5.1}, {"order": "spins opposed in half of the Eu–Eu pairs at 3.84 Å, none at 5.45 Å and half at 11.13 Å", "energy_meV_per_magnetic_atom": 10.8}, {"order": "spins opposed in half of the Eu–Eu pairs at 3.84 Å, all at 5.45 Å and half at 11.13 Å", "energy_meV_per_magnetic_atom": 11.9}]}, "ground_state": {"method": "r²SCAN", "program": "dft", "energy_above_hull_meV_per_atom": null}, "notes_on_the_results": {"notes": ["By their coarse meshes of k-points, the list's energies can be several meV off.", "Its Eu has a moment of about 6 μB, which marks it as trivalent, or nearly so. The real trivalent ion has no moment in its ground state, since its orbital moment, which is left out here, cancels its spin. r²SCAN also puts its one empty majority-spin 4f level at or just above the Fermi level, which closes any real gap or makes it far too narrow.", "The magnetic order is undecided, since the lowest states are too close to rank with confidence. One of them has opposed spins and no net moment, and the values are for another. The pairs that O bridges at over 140° are Eu–O–Eu at 5.45 Å (160°).", "This is the lowest state found from eight collinear starts. The list's distances and energies, per Eu, are from rougher runs with fewer k-points, on the structure relaxed from parallel spins. With the full k-points, and relaxed only where that promised a gain, the best other state lies within 0.1 meV per Eu of it. In the rougher runs, an opposed order at −1.0 meV per Eu has a gap in r²SCAN that is 0.05 eV wider than parallel spins'. The list leaves out further states, from +13.1 up.", "An order of the f orbitals shifts atoms by up to 0.09 Å, which is averaged out in the structure that is given. Before that averaging, Eu has 9 O at 2.21 to 2.87 Å.", "The f electrons can settle in several states here, and a plain start needn't reach the lowest. So after a first relaxation and search of the magnetic orders, the DFT code searched for it, on coarse settings and with no symmetry imposed. The r²SCAN structure and order were then found again, starting from that search's orbitals, which may have less symmetry than the structure that is given. A lower state may still exist, as in a larger cell. The starts and orders that this record tells of are the second search's. Each search of the orbitals was also tried with a negligible U, of 10⁻⁶ eV, which can change where it ends. The crystal isn't compared with competing phases, since their orbitals weren't searched in that way."]}}